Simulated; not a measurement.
{"formula": "Sr3(BO3)P", "space_group": "P6_3/mmc", "property": "point defect", "of": {"defect": "P on O's site"}, "method": {"name": "r²SCAN supercell at one k-point, searched from several starting structures in PBEsol, relaxed in VASP, given its energies by single points in our DFT code, corrected for its size, and set against HSE06's band edges", "program": "VASP 6.6.1 for the supercells' structures, with our DFT code for their energies, our DFT code for the band edges and the permittivity, and pydefect 0.10.1 for the correction", "known_error": "This sort of defect wasn't checked systematically, but donors' levels deeper than 0.1 eV were 0.4 eV from measured ones on average, and anion vacancies' 0.6 eV; formation energies were 0.5 eV off for Schottky and Frenkel pairs, nearly all in halides, and a like calculation of neutral oxygen vacancies was 0.8 eV off. All those tests but the oxygen vacancies' had VASP's energies for the supercells, and not our DFT code's. The cells weren't relaxed again in our DFT code, which would usually change the energies only slightly. A capture's relaxation and emission peak are more sensitive to that."}, "notes": ["Charges from +3 to −1 were calculated, in a supercell of 64 atoms whose images lie 10.5 Å apart. There, at one mean-value k-point, away from Γ, VASP relaxed 16 defect structures with PBEsol, and then, with r²SCAN, the best at each charge that the defect held. A relaxation stops, often at its first step in the second functional, once it is predicted to gain under 4 meV more in the first or 8 meV in the second, and that gain is counted. One that runs out of steps may have up to 50 meV left. The size correction (after Kumagai and Oba) uses a static permittivity of 10.5 to 12.6 by axis.", "Aligned by the mean electrostatic potential, HSE06's valence-band top lies 0.37 eV below r²SCAN's, and its conduction-band bottom 0.03 eV below r²SCAN's, whose gap is 2.57 eV with the supercell's settings. Unless it is said below, a deep level stays put while those edges move, so its depth changes by that edge's shift.", "The remaining notes are on the crystal's structure and ground state.", "The gap in r²SCAN is typically 20 to 30% too narrow, by our tests."], "caution": "Some of these results are doubtful; see the notes after them.", "structure": {"cell": {"a": 5.262, "c": 12.742}, "sites": [["Sr", "2b", 0, 0, 0.25], ["Sr", "4f", "1/3", "2/3", 0.6009], ["B", "2c", "1/3", "2/3", 0.25], ["P", "2a", 0, 0, 0], ["O", "6h", 0.4845, 0.969, 0.25]], "relaxed_in": "r²SCAN", "starting_structure": "a measured one from the Crystallography Open Database"}, "values": {"host_band_gap_eV": 2.91, "stable_charges": [3, 1, -1], "further_charges_may_be_stable": true, "transition_levels": [{"charges": "+3/+1", "above_valence_band_eV": null, "below_conduction_band_eV": null}, {"charges": "+1/-1", "above_valence_band_eV": 1.64, "below_conduction_band_eV": 1.27}], "formation_energy_with_fermi_level_at_valence_band_top_eV": {"+3": null, "+2": 0.64, "+1": null, "0": 2.69, "-1": 4.25}, "formation_energy_with_fermi_level_in_mid_gap_eV": 2.42, "growth_for_these_energies": {"favours_the_defect": "most", "chemical_potentials_from_elements_at_0_K_eV": {"P": -0.53, "O": -4.55}, "in_equilibrium_with": ["solid BP from the Materials Project", "solid SrP from the Materials Project"]}, "opposite_growth": {"chemical_potentials_from_elements_at_0_K_eV": {"P": -2.23, "O": -5.09}, "in_equilibrium_with": ["solid SrB₆ from the Materials Project", "solid Sr₃(BO₃)₂ from the Materials Project", "solid SrO from the Materials Project"], "adds_to_formation_energy_eV": 1.17}, "capture_of_a_carrier": {"charge_before": -1, "captures": "hole", "zero_phonon_line_eV": 1.56, "relaxation_energy_eV": null, "mean_phonon_energy_meV": null, "huang_rhys_factor": null, "classical_barrier_to_nonradiative_capture_eV": null, "emission_peak_if_radiative_eV": null, "emission_width_at_300_K_eV": null}}, "ground_state": {"method": "r²SCAN", "program": "our DFT code", "energy_above_hull_meV_per_atom": 0, "magnetic_order": "none"}, "notes_on_the_results": {"notes": ["The formation energies and levels are from single points in our DFT code with r²SCAN, at the same k-point, on the structures that VASP relaxed: the perfect cell's and the defect's at charges of +3, +2, +1, 0 and −1. The elements' energies are our DFT code's too, as the chemical potentials are. The structures, the spins, the orbitals that decide which states count and the relaxation that follows a capture are VASP's. So are r²SCAN's own gap and band edges above, and the energy by which the perfect crystal traps a carrier, which therefore compares only roughly with the energies here.", "The level (+1/−1) takes more than one electron at once, but there the charge 0 lies 0.08 eV higher, so near that a negative U isn't shown.", "At a charge of −1, it has 1 B at 1.84 Å, where O had 1 B at 1.38 Å, and lies 1.7 Å off the site. At a charge of +1, it has 1 B at 1.93 Å, 1 P at 2.30 Å and 2 Sr at 2.76 to 2.83 Å, where O had 1 B at 1.38 Å and 1 Sr at 2.52 Å, and lies 2.1 Å off the site. At a charge of +3, it has 1 B at 1.96 Å, 2 P at 2.26 Å and 1 Sr at 2.81 Å, where O had 1 B at 1.38 Å and 1 Sr at 2.52 Å, and lies 2.1 Å off the site.", "At a charge of −1 the defect can capture a hole from the valence-band top, which frees 1.56 eV. The energy that the atoms then give to phonons is too sensitive to the small forces that were left on the initial structure, so it isn't given, and nor is what follows from it. Any error in HSE06's gap passes into these energies. This capture is at the level (0/−1), 1.56 eV above the valence-band top and 1.35 eV below the conduction-band bottom. That isn't among the levels above, since the state at a charge of 0 misses being stable by 0.08 eV where it comes nearest. In that state, with one unpaired electron and 79% of the atoms' spin on three P, it has 1 B at 1.86 Å, where O had 1 B at 1.38 Å, and lies 1.8 Å off the site. The hole is taken from its band's edge, though by this method it first traps itself in this crystal, by 0.20 eV, which would lower the zero-phonon line by as much.", "O₂ is taken as no richer than at 1000 K and 1 bar, and all else is at 0 K. The supercell's shape and volume were held, and the strain around this P reaches its images, so the formation energies may be too high or too low.", "At a charge of +1 and +3 it has moved so far that it is really an interstitial beside a vacancy. Only the nearest neighbours are listed, so longer bonds may be left out. HSE06 often makes so wide a gap too narrow, by a few tenths of an eV or, in the widest, by over 2 eV, so levels may lie further from one edge or both than is given, and one just inside the true gap may be missed. The edges' error also passes into the formation energies of charged states, and of those with a shallow or localised carrier.", "With two or more holes, this defect may have a lower structure than the search found, since the atoms around it can then bond or move in more ways than were tried. So the values that this is likeliest to change aren't given, and the others are for the structures that were found."]}, "run_times": {"this_property": ["Our DFT code, r²SCAN single point, 7 runs: from 11 s (16 atoms, 50 k-points) to 66 s (64 atoms, 1 k-point, spin-polarised, charged cell) on 4 vCPUs, summing to 4.8 min.", "Our DFT code, HSE06 single point with band energies (16 atoms, 50 k-points, bands at 2 k-points): 55 s on 16 vCPUs (AMD EPYC).", "Our DFT code, r²SCAN single point with band energies (16 atoms, 108 k-points, bands at 4 k-points): 12 s on 4 vCPUs (AMD EPYC).", "Our DFT code, r²SCAN DFPT Γ-point phonons, permittivity and Born charges with their ground state (16 atoms, 75 k-points, further k-points of its own for the field's response): 39 s on 16 vCPUs (AMD EPYC).", "pydefect, finite-size charge corrections, 19 runs: 2 to 4 s each on 4 vCPUs (AMD EPYC), summing to 43 s.", "Its runs, timed or not, include those on the perfect crystal, and any on an element, but not those behind its hull of competing phases."]}}